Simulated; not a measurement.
{"formula": "AgMgP2O7", "space_group": "C2", "property": "piezoelectric response", "method": {"name": "r²SCAN, from the Berry phases and stresses of strained cells, the Born charges and the vibrations at Γ, at 0 K, with those charges from Berry phases, and with the electronic permittivity in HSE06, in its magnetic order", "program": "dft", "known_error": "In our tests of r²SCAN on three crystals like wurtzite, d₃₃ was 2 to 20% from the measured one, and a soft crystal's coefficients, or those whose electrons' and atoms' parts largely cancel, can be much further off; none of those tests was on a magnet."}, "notes": ["Perturbation theory here doesn't take r²SCAN with spin, so the electronic permittivity, on which k² and g rest in part, is HSE06's. In our tests HSE06's electronic permittivity was 5% below the measured one in MnO, and 7 to 25% below PBEsol+U's in four oxides.", "The coefficients are the independent ones of one domain, in Voigt's notation, with x along a and y in the plane of a and b. e is for a held strain, and d for a free crystal. Both change sign in the inverted crystal.", "The remaining notes are on the crystal's structure and ground state.", "r²SCAN can choose the wrong magnetic order, or give one to a crystal that really has none."], "caution": "The crystal's structure or ground state is in some doubt; see the notes after the results.", "values": {"largest_longitudinal_e_C_per_m2": 0.54, "largest_longitudinal_d_pC_per_N": 3.8, "largest_shear_d_pC_per_N": 9.9, "size_of_hydrostatic_d_pC_per_N": 0.4, "largest_longitudinal_g_mV_m_per_N": 40.2, "largest_thickness_coupling_k2_percent": 2.1, "largest_shear_thickness_coupling_k2_percent": 6.9, "largest_clamped_film_e31f_C_per_m2": 1.0, "largest_harvesting_figure_GPa": 9.5, "e_C_per_m2": {"e14": -0.62, "e16": -0.04, "e21": -0.09, "e22": -0.01, "e23": 0.15, "e25": 0.12, "e34": 0.6, "e36": 0.19}, "d_pC_per_N": {"d14": -9.1, "d16": 2.6, "d21": -0.9, "d22": -0.7, "d23": 1.3, "d25": 1.6, "d34": 7.9, "d36": 1.5}, "elastic_constants_GPa": {"C11": 180, "C12": 54.3, "C13": 78.2, "C22": 211, "C23": 110, "C33": 190, "C44": 73.6, "C55": 66.7, "C66": 42.1, "C15": 8.3, "C25": 32.5, "C35": 32.3, "C46": 16.5}}, "structure": {"cell": {"a": 6.718, "b": 8.455, "c": 4.556, "beta": 104.14}, "sites": [["Ag", "2a", 0, 0, 0], ["Mg", "2a", 0, 0.6193, 0], ["P", "4c", 0.2033, 0.2958, 0.4123], ["O", "2b", 0, 0.2341, 0.5], ["O", "4c", 0.1323, 0.8003, 0.2883], ["O", "4c", 0.1698, 0.4532, 0.2589], ["O", "4c", 0.2457, 0.1609, 0.2095]], "relaxed_in": "r²SCAN", "starting_structure": "a guess, made by putting other elements into another crystal's structure, and relaxing or resizing it with learned potentials"}, "ground_state": {"method": "r²SCAN", "program": "dft", "energy_above_hull_meV_per_atom": 1, "magnetic_order": "antiferromagnetic"}, "notes_on_the_results": {"notes": ["The longitudinal e is largest in size along (x, y, z) = (−0.16, 0.58, 0.80), at +0.54 C/m². Of that, +0.30 comes from the electrons with the atoms held, and +0.24 from the atoms' shifts, to which the vibration at 70 cm⁻¹ (64% Ag, 22% O and 12% P, by kinetic energy) gives +0.37.", "A plate's most nearly longitudinal thickness vibration has a coupling k² of up to 2.1%, with the plate's normal along (x, y, z) = (−0.31, 0.54, 0.78). Along it, the static permittivity with the cell held is 10.5, and the stiffness against stretching is 176 GPa. A shear thickness vibration's k² is up to 6.9%, with the normal along (x, y, z) = (−0.41, 0.00, 0.91). Its motion is along (x, y, z) = (0.00, 1.00, 0.00), with an e of 0.66 C/m² in size and a stiffness at zero field of 55.7 GPa. The static permittivity along that normal is 11.7.", "In a film that its substrate holds in the plane, the transverse coefficient e₃₁,f, which is the charge on its faces for a stretch in the plane, is up to 1.00 C/m² in size, with the film's normal along (x, y, z) = (−0.65, 0.36, 0.66). With that normal, e₃₁,f is −1.00 C/m² for a stretch along (x, y, z) = (−0.20, 0.77, −0.61), against +0.13 for one across that. Of the −1.00, −0.21 comes from the electrons with the atoms held, and −0.79 from the atoms' shifts, to which the vibration at 70 cm⁻¹ (64% Ag, 22% O and 12% P, by kinetic energy) gives −0.71. The harvesting figure e₃₁,f²/ε is up to 9.5 GPa, with the normal along (x, y, z) = (−0.62, 0.40, 0.68), where the film's relative permittivity is 11.8.", "In size, the largest longitudinal d is 3.8 pC/N, along (x, y, z) = (−0.27, 0.56, 0.78). The largest voltage coefficient g of a plate with electrodes on its faces, which is d over the free crystal's permittivity, both along its normal, is 40.2 mV m/N, along (x, y, z) = (−0.16, 0.60, 0.78). The largest shear coefficient of any cut is 9.9 pC/N in size, with the field along (x, y, z) = (−0.95, 0.00, 0.30), and the shear in the plane normal to the field. The hydrostatic coefficient, which is the polarisation that an equal pressure on all sides gives, is 0.4 pC/N in size. For a field along the polar axis, in whichever sense gives the larger result, the least of the three principal strain coefficients is −1.2 pC/N.", "For comparison, the crystal was relaxed again and calculated wholly in PBEsol, with a U of 5 eV on Ag. Its volume there is 0.7% larger. Its gap on the k-mesh is then 0.73 eV. That gives a largest longitudinal e of 0.70 C/m² and d of 6.9 pC/N. That relaxation, and any run in PBEsol with phonons or Berry phases, count in this record's times, but not in its values.", "The remaining notes are on the crystal's structure and ground state.", "Without a U, the gap in r²SCAN of a compound with moments on an open d shell can be several times too narrow."]}, "run_times": {"this_property": ["r²SCAN finite-difference Γ-point phonons with their ground state (22 atoms, 96 k-points, spin-polarised): 7.3 min on 16 vCPUs (AMD EPYC).", "r²SCAN single point with Berry-phase polarisation, 46 runs (22 atoms, spin-polarised): from 19 s (196 k-points) to 73 s (405 k-points) on 16 vCPUs, summing to 33 min.", "HSE06 single point (22 atoms, 30 k-points, spin-polarised): 44 s on 16 vCPUs (AMD EPYC).", "HSE06 DFPT permittivity and Born charges with their ground state (22 atoms, 30 k-points, further k-points of its own for the field's response, spin-polarised): 5.2 min on 32 vCPUs (AMD EPYC).", "PBEsol+U single point, 4 runs (22 atoms, spin-polarised): from 10 s (24 k-points, light settings) to 20 s (45 k-points) on 4 vCPUs (AMD EPYC), summing to 58 s.", "PBEsol+U single point, 2 runs (22 atoms, spin-polarised): 15 s (144 k-points) and 22 s (192 k-points) on 16 vCPUs (AMD EPYC).", "PBEsol+U search for the lowest filling of the orbitals, 2 runs (22 atoms, 12 k-points, spin-polarised, light settings): 7 to 8 s each on 4 vCPUs (AMD EPYC).", "PBEsol+U relaxation (22 atoms, 96 k-points, spin-polarised, 6 steps): 21 s on 16 vCPUs (AMD EPYC).", "PBEsol+U single point with band energies, 3 runs (22 atoms, 144 k-points, spin-polarised): from 18 s (bands at 15 k-points) to 50 s (bands at 170 k-points) on 16 vCPUs (AMD EPYC), summing to 95 s.", "PBEsol+U DFPT Γ-point phonons, permittivity and Born charges with their ground state (22 atoms, 144 k-points, further k-points of its own for the field's response, spin-polarised): 4.3 min on 16 vCPUs (AMD EPYC).", "PBEsol+U single point with Berry-phase polarisation, 9 runs (22 atoms, 405 k-points, spin-polarised): 30 to 69 s each on 16 vCPUs (AMD EPYC), summing to 6.8 min.", "Together these used 17 vCPU-hours."]}}